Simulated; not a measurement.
{"formula": "CaSnO3", "space_group": "Pnma", "property": "orbital make-up of the electronic states", "method": {"name": "r²SCAN, with Löwdin's projections of the states", "program": "our DFT code", "known_error": "In our tests on 61 crystals, our DFT code and VASP agreed within 0.05 eV on a centre and 1 point on a share nine times in ten, but another choice of orbitals often changes a share by 10 to 60% of itself, and typically moves a centre by 0.1 eV, or by 0.3 for an early metal's d and 0.7 for a metal's p."}, "notes": ["Our DFT code projects the states on free atoms' orbitals, made orthogonal by Löwdin's method, and our own script averages over energy, so counts and shares are approximate.", "A shell's centre is the mean energy of the middle 80% of its filled states, over all its element's atoms, and its marks are the means around their 10% and 90% points. Its count includes its share of the bonds, so a formally empty shell has one too.", "What a shell has below the lowest energy that is counted, as in the 2s bands of N, O and F, is left out, so its count can be short.", "Energies are from the valence-band top, and states are counted down to −12 eV, or −17 for Sn 5s. A shell may have gaps between its marks, so its centre is a mean and needn't be a level. Weight in a distant band can pull a mark far out, and the centre too.", "The shares of the highest filled and the lowest empty state are means over any states that are degenerate with them. Those within 0.3 eV can differ, since a flatter band nearby can outweigh that state.", "The rest of the states lies in shells that aren't named, such as most elements' outer s, or in no orbital, as between the atoms. At the lowest empty state it is so large that the named shells are a poor description. Most metals' empty p shells aren't projected on, so their neighbours' counts and shares take in part of that weight.", "The empty d shell of Ca is projected on for the shares, and not for the counts.", "The d shell of Ca is wide enough to take in part of the neighbours' states, so its weight in the filled states can be too high.", "These states are calculated without spin–orbit coupling, which would split Sn 5p.", "The remaining notes are on the crystal's structure and ground state.", "The gap in r²SCAN is typically 20 to 30% too narrow, by our tests."], "values": {"filled_shells": {"Sn 5s": {"electrons_per_atom": 0.7, "centre_eV": -6.23, "lower_mark_eV": -11.9, "upper_mark_eV": -3.8}, "Sn 5p": {"electrons_per_atom": 0.9, "centre_eV": -3.33, "lower_mark_eV": -5.1, "upper_mark_eV": -1.7}, "O 2p": {"electrons_per_atom": 5.2, "centre_eV": -1.48, "lower_mark_eV": -4.4, "upper_mark_eV": -0.3}}, "shares_within_0.3_eV_of_the_valence_band_top_percent": {"O 2p": 96, "Ca 3d": 2, "the rest": 2}, "shares_within_0.3_eV_of_the_conduction_band_bottom_percent": {"Sn 5s": 38, "O 2p": 24, "Sn 5p": 1, "the rest": 37}, "shares_of_the_highest_filled_state_percent": {"O 2p": 96, "Ca 3d": 2, "the rest": 2}, "shares_of_the_lowest_empty_state_percent": {"Sn 5s": 37, "O 2p": 22, "the rest": 41}}, "structure": {"cell": {"a": 5.684, "b": 7.894, "c": 5.513}, "sites": [["Ca", "4c", 0.0533, 0.25, 0.4859], ["Sn", "4a", 0, 0, 0], ["O", "4c", 0.4615, 0.25, 0.6034], ["O", "8d", 0.2012, 0.5542, 0.6978]], "relaxed_in": "r²SCAN", "starting_structure": "a measured one from the Crystallography Open Database"}, "ground_state": {"method": "r²SCAN", "program": "our DFT code", "energy_above_hull_meV_per_atom": 0, "magnetic_order": "none"}, "run_times": {"this_property": ["Our DFT code, r²SCAN single point with density of states, 2 runs (20 atoms, 100 k-points, 700-point k-mesh for the density of states): 18 to 40 s each on 16 vCPUs.", "Of these, the runs added for the analysis of the shells used 4.8 vCPU-minutes.", "Of these, the runs added for the analysis of the band edges used 11 vCPU-minutes."]}}